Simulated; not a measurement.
{"formula": "C22H18Br4O4", "space_group": "C2/m", "property": "Bader charges", "method": {"name": "r²SCAN+rVV10, with Bader's analysis of the density", "program": "our DFT code", "known_error": "In our tests on over 100 crystals, our DFT code's and VASP's mean charges of an element differed by 0.01 e in the median, and by about 0.3 e at most, in perchlorates, where our DFT code's match a calculation with all the electrons."}, "notes": ["Sites are numbered by element in the order of the structure's list, and are given only where an element's atoms differ by 0.05 e or more.", "A Bader charge is not an oxidation state: in a salt it's usually smaller, and in an alloy it also counts how the atoms share the space.", "Our own script averages the atoms' charges, and gives any maximum of the density on a bond between two like atoms of a non-metal or metalloid to those atoms."], "caution": "The crystal's structure or ground state is in some doubt; see the notes after the results.", "values": {"mean_charges_e": {"C": 0.13, "H": 0.1, "O": -1.19, "Br": 0.0}, "charges_of_unlike_sites_e": {"C1": -0.05, "C2": -0.06, "C3": 1.05, "C4": 0.0, "C5": 0.57, "C6": -0.03, "C7": 0.03, "C8": 0.03, "C9": -0.03, "C10": -0.03, "C11": -0.02, "H1": 0.65, "H2": 0.02, "H3": 0.02, "H4": 0.04, "H5": 0.04, "H6": 0.05, "H7": 0.03}, "mean_basin_volumes_Å3": {"C": 8.8, "H": 6.2, "O": 15.4, "Br": 33.4}}, "structure": {"cell": {"a": 19.473, "b": 6.254, "c": 9.008, "beta": 108.95}, "sites": [["C", "4i", 0.0254, 0, 0.3689], ["C", "4i", 0.0472, 0, 0.6569], ["C", "4i", 0.0784, 0, 0.5286], ["C", "4i", 0.2845, 0, 0.1387], ["C", "4i", 0.3104, 0, 0.4295], ["C", "4i", 0.3277, 0, 0.719], ["C", "4i", 0.3372, 0, 0.3018], ["C", "4i", 0.3576, 0, 0.5855], ["C", "4i", 0.4111, 0, 0.3317], ["C", "4i", 0.4315, 0, 0.6095], ["C", "4i", 0.461, 0, 0.4856], ["H", "4i", 0.2177, 0, 0.4764], ["H", "4i", 0.3126, 0, 0.0519], ["H", "4i", 0.3718, 0, 0.8308], ["H", "4i", 0.4304, 0, 0.2317], ["H", "4i", 0.4671, 0, 0.7301], ["H", "8j", 0.2059, 0.3588, 0.2849], ["H", "8j", 0.2507, 0.3594, 0.8809], ["O", "4i", 0.1445, 0, 0.5552], ["O", "4i", 0.2381, 0, 0.3903], ["Br", "4i", 0.0639, 0, 0.2037], ["Br", "4i", 0.1161, 0, 0.8592]], "relaxed_in": "r²SCAN+rVV10", "starting_structure": "a measured one from the Crystallography Open Database"}, "ground_state": {"method": "r²SCAN+rVV10", "program": "our DFT code", "energy_above_hull_meV_per_atom": 230, "magnetic_order": "none"}, "notes_on_the_results": {"notes": ["The basins leave out 3% of the cell, where the density is under 0.001 electrons per bohr³.", "The remaining notes are on the crystal's structure and ground state.", "In r²SCAN+rVV10, a gap as narrow as this crystal's is often half the real one, or less."]}, "run_times": {"this_property": ["Our DFT code, r²SCAN+rVV10 single point with Bader charges (48 atoms, 80 k-points): 26 s on 16 vCPUs (AMD EPYC)."]}}